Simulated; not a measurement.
{"formula": "Y2IrSi", "space_group": "P2_1/m", "property": "optical response and colour of a metal", "method": {"name": "r²SCAN", "program": "dft", "known_error": "In our tests on 21 metals, its reflectance near 633 nm missed the measured one by 4 percentage points in the median, but by 19 to 28 in copper, TiN and AuAl₂, and in an earlier test by 38 in VN."}, "notes": ["The spectrum is that of independent particles, without local fields or spin–orbit coupling. The free electrons' damping isn't calculated, but taken as 0.1 eV. The transitions between bands are smeared by 0.1 eV, and their lifetimes, which would smooth peaks and dips, are left out.", "A reflectance is a flat surface's at normal incidence, and the colour is that of its mirror reflection in daylight. They and ε are means over polarisations. The film is free-standing and has that mean ε, and the sunlight is AM1.5G. The sphere is far smaller than the wavelength, and a value for a range is a mean over photon energy.", "The lowest plasmon is taken as the first energy at which ε₁ rises through zero with an ε₂ under 2, or under 5 if that zero is sharp. The strongest peak of energy loss can lie far higher. Over 8 eV ε₁ often grazes zero, so the plasmon can be many eV wide, and another zero could have counted. Its energy hasn't been tested against measurement."], "structure": {"cell": {"a": 5.597, "b": 4.151, "c": 8.029, "beta": 108.32}, "sites": [["Y", "2e", 0.1956, 0.25, 0.4142], ["Y", "2e", 0.7274, 0.25, 0.9382], ["Ir", "2e", 0.1629, 0.25, 0.7778], ["Si", "2e", 0.6426, 0.25, 0.2873]], "relaxed_in": "r²SCAN", "starting_structure": "a calculated one from the Alexandria database"}, "values": {"unscreened_plasma_energy_of_free_electrons_eV": 3.07, "least_unscreened_plasma_energy_over_polarisations_eV": 2.44, "polarisation_of_plasmon_and_onset": "in the direction in which the crystal conducts best", "lowest_plasmon_eV": 15.14, "interband_onset_eV": null, "reflectance_percent": {"450 nm": 39, "550 nm": 44, "633 nm": 52, "650 nm": 53}, "permittivity_at_633_nm": {"ε1": -3.3, "ε2": 13}, "interband_ε2": {"0.5 eV": 64, "0.75 eV": 54, "1 eV": 40, "1.25 eV": 25, "1.5 eV": 18, "2 eV": 12, "3 eV": 10, "5 eV": 7.7}, "plasmonic_quality_−ε1/ε2_at_633_nm": 0.26, "colour_CIELAB": {"L*": 73, "a*": 4, "b*": 7, "C*": 8}, "sunlight_absorbed_by_an_opaque_piece_percent": 44, "daylight_through_a_10_nm_film_percent": 39, "width_of_hyperbolic_range_eV": 0.0, "absorption_of_a_small_sphere_in_water_um2_per_um3": {"400 to 700 nm": 21, "700 to 1350 nm": 6.3}, "mean_interband_ε2_from_800_to_2500_nm": 39}, "ground_state": {"method": "r²SCAN", "program": "dft", "energy_above_hull_meV_per_atom": 59, "magnetic_order": "none"}, "notes_on_the_results": {"notes": ["The free electrons' plasma energy is 3.07 eV (3.8 along b, 2.8 at 51° from a and 2.4 at 32° from c). The plasmon is given for light polarised in the direction in which the crystal conducts best. That polarisation's ε₁ first rises through zero at 2.74 eV, but with an ε₂ of 9.1 that is too damped to count as a plasmon. The lowest zero that is sharp, or has little loss, is the plasmon at 15.14 eV.", "For light polarised in the direction in which the crystal conducts best, the ε₂ of the transitions between bands is already over 1 at 0.3 eV, the lowest energy that is looked at, so no onset is given. A clear window, in which it stays under 1 just above the plasmon, is looked for only where the plasmon lies under 5 eV.", "At 633 nm, by axis, ε is −7.4 + 13i along b, −1.7 + 13i at 5° from c and −0.69 + 12i nearly perpendicular to the bc plane. Depending on the polarisation, the reflectance runs from 43 to 61%, a contrast of 18 points.", "The absorption of a small sphere of it in water has no strong, clear peak between 0.5 and 5 eV, but rises to 51 μm² per μm³ by 5 eV. The sphere's plasmon needs ε₁ near −3.5 and a small ε₂.", "From 1.02 eV to 1.78 eV, ε₁ is negative for one polarisation and positive for another, and that is the widest of several such stretches. But to count as hyperbolic it has to be larger in size than ε₂ in both, and no such range is 0.05 eV wide. Within that stretch it comes nearest at 1.20 eV, where ε is −23 + 24i at 39° from c and 4.0 + 25i at 20° from a.", "The remaining notes are on the crystal's structure and ground state.", "Another structure of this formula, one from Alexandria in space group Amm2, lies 15 meV per atom below the crystal."]}, "run_times": {"this_property": ["r²SCAN single point with independent-particle optics (8 atoms, 336 k-points, 168-point k-mesh for the optics, 125 bands, k·p interpolation between the k-points): 2.0 min on 4 vCPUs (Intel Xeon)."]}}